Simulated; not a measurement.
{"conductor": "CoSi2 (fluorite)", "grain_boundary": "asymmetric 52.2° boundary (3 -4 0)/(2 -11 10) (Σ75)", "series": ["Asymmetric high-angle grain boundaries in CoSi2 (fluorite)", "The asymmetric 52.2° boundary (3 -4 0)/(2 -11 10) (Σ75) in cubic conductors"], "method_of_the_energies": "Plane-wave PAW DFT in our DFT code, at 0 K, without vibrations or spin–orbit coupling. The periodic cell has 522 atoms, and two boundaries about 16 Å apart, which an inversion makes alike. r²SCAN relaxed its atoms (to 0.015 eV/Å, on a coarser mesh, and without the program's test for saddles) and its third vector. The energies are single points on a mesh of 10 k-points in the whole zone, in a single layer along the normal, with a Gaussian smearing of 0.15 eV extrapolated to none, and with the search for lower electronic states on. Those in PBEsol and RPBE are on r²SCAN's structures, scaled evenly to each method's own bulk volume. The plane waves fade out smoothly around 510 eV in r²SCAN, 450 eV in PBEsol and 450 eV in RPBE. The boundary's energy is the excess over the perfect crystal, on the same k-points in the plane, so that much of their error cancels.", "method_of_the_resistance": "Landauer transmission at zero bias between two semi-infinite perfect crystals, from plane-wave PAW DFT in our DFT code, in r²SCAN, PBEsol and LAK (the meta-GGA of Lebeda, Aschebrock and Kümmel), all on one structure. The junction's potential comes from a slab of 769 atoms, with about 15 Å or more of each crystal, k-points that span 38 Å or more, a Gaussian smearing of 0.1 eV and no search for lower electronic states. Each crystal's potential comes from a bulk run of its own. The plane waves fade out smoothly around 510 eV in r²SCAN, 390 eV in PBEsol and 570 eV in LAK. The conductance per area, G, is averaged over the electrons' energies at 300 K, with the atoms at rest, and is summed over 26 inequivalent k-points in r²SCAN, on a fixed mesh of 8×6. With G₁ and G₂ the perfect crystals' ballistic conductances, the specific resistance is 1/G − (1/G₁ + 1/G₂)/2, a formula that takes the arriving electrons' directions to be randomised. 1 fΩ m² is 10⁻¹⁵ Ω m². The junction is one boundary of the periodic cell, cut midway to the next on each side, and not relaxed again. The program's second, refined self-consistent run was left out.", "structure_found_by": "Learned potentials only proposed the structures. 4 independent searches, and one more from their best, made 4,150 trials on the learned PET-MAD-XS, many with annealing, that varied the grains' slide and the boundary's number of atoms, and exchanged unlike atoms, at the crystal's own composition. The learned PET-MAD ranked the best, and another learned potential annealed the lowest again. r²SCAN relaxed 31 candidates, and this is the lowest that ended soundly, as the relaxation's mesh ranked them. No larger repeat was tried, and the search kept the boundary to a layer about 10 Å thick.", "tests": "These tests began from our usual meshes, which have a single layer of k-points along the normal. We tested one randomly drawn high-angle boundary in each of nine conductors, in r²SCAN. Grains about 1.7 times as thick changed the energy by at most 3%. Outside MoSi2, they changed the resistance by 4% in Cu and by under 2% in the rest. In six, 18 Å of each crystal in place of 11, and a finer sum over k-points, each changed the resistance by under 1%. MoSi2's changed by 7% with a longer slab and by 2% with a finer sum. Searches twice as long, from other seeds, changed the energy by at most 1.9% for eight boundaries in elemental metals and eight in compounds, but two of their resistances by 5 and 9%. For one boundary each in CoAl, RhAl, IrAl, NiSi and NiSi2, 22 Å of each crystal in place of 15 changed the resistance by at most 0.4%, though a crystal's potential had strayed by up to 0.5 eV. On 15 ordered grain boundaries in 11 conductors, 25 Å of each crystal in the slab changed the resistance by at most 0.5%. As a second code, SIESTA with TBtrans repeated 21 of our smaller general boundaries and faults in PBEsol, on the same structures and by the same formula. Of those, 9 had guests, and all were drawn at random. Our DFT code's whole resistance differed from SIESTA's by a median 0.9%, and by at most 19%.", "lab_check": "We found no usable measurement of the resistance of a boundary or fault in such a compound. On elemental metals' clean boundaries this method missed its lab check, as in earlier studies, since real polycrystals resisted up to several times as much. These energies haven't been compared with measurements.", "geometry": {"chosen": "At random, from the boundaries with unlike planes on the two sides that fit a small periodic cell, are turned by over 15° and lie over 10° from a symmetric one, leaving out those near Σ3 to Σ11. It stands for a general boundary, but isn't a draw from a real film's.", "lower grain": {"plane": "(3 -4 0)", "along_x": "[4 3 1]"}, "upper grain": {"plane": "(2 -11 10)", "along_x": "[5 0 -1]"}, "disorientation_deg": 52.2, "that_smallest_equivalent_rotation's_axis_from_the_boundary's_normal_deg": 90, "sigma": 75, "largest_strain_of_either_grain_in_the_plane_percent": 0.0, "r²SCAN_lattice_constants_A": [5.316, 5.316, 5.316]}, "doubts": ["Some of these results are doubtful; see the notes after them."], "energy_J_m2": {"r²SCAN": 1.4, "PBEsol": 1.29, "RPBE": 1.13}, "resistance": {"r²SCAN": {"specific_resistance_fOhm_m2": 2.31, "conductance_per_fOhm_m2": 0.2812, "perfect_crystal's_ballistic_conductance_per_fOhm_m2": {"lower grain": 0.802, "upper grain": 0.805}, "percent_of_channels_reflected": {"lower grain": 64.9, "upper grain": 65.1}, "percent_that_must_reflect_for_want_of_a_channel_at_the_same_wavevector_of_this_cell": {"lower grain": 3.0, "upper grain": 4.0}, "change_in_the_resistance_on_every_other_k_point_percent": 1.1}, "PBEsol": {"specific_resistance_fOhm_m2": 2.19, "conductance_per_fOhm_m2": 0.2916, "perfect_crystal's_ballistic_conductance_per_fOhm_m2": {"lower grain": 0.807, "upper grain": 0.809}, "percent_of_channels_reflected": {"lower grain": 63.8, "upper grain": 64.0}, "percent_that_must_reflect_for_want_of_a_channel_at_the_same_wavevector_of_this_cell": {"lower grain": 4.0, "upper grain": 4.0}, "change_in_the_resistance_on_every_other_k_point_percent": 0.7}, "LAK": {"specific_resistance_fOhm_m2": 2.44, "conductance_per_fOhm_m2": 0.2706, "perfect_crystal's_ballistic_conductance_per_fOhm_m2": 0.798, "percent_of_channels_reflected": 66.1, "percent_that_must_reflect_for_want_of_a_channel_at_the_same_wavevector_of_this_cell": 3.5, "change_in_the_resistance_on_every_other_k_point_percent": 1.1}}, "its_range_across_methods_as_percent_of_their_mean": 10.8, "resistivity_that_one_such_boundary_across_a_line_every_10_nm_would_add_uOhm_cm": {"r²SCAN": 23.1, "PBEsol": 21.9, "LAK": 24.4}, "resistance_over_that_of_a_wall_that_scatters_every_electron_at_random": {"r²SCAN": 1.9, "PBEsol": 1.8, "LAK": 1.9}, "copper_by_the_same_methods": {"of": "the same boundary", "specific_resistance_fOhm_m2": {"r²SCAN": 0.196, "PBEsol": 0.195, "LAK": 0.202}, "this_one's_over_that": {"r²SCAN": 12, "PBEsol": 11, "LAK": 12}}, "another_form_of_this_boundary": {"about": "In r²SCAN, the highest form on which one of the searches ended, as the relaxation's mesh ranked them.", "energy_J_m2": 1.42, "specific_resistance_fOhm_m2": 2.0}, "the_boundary": {"about": "In r²SCAN, against the perfect crystal with as many atoms. An atom is disturbed if its dozen or so nearest neighbours lie, as a root mean square, over 0.23 Å from their places on either side, where one of the wrong element counts as missing.", "repeat's_area_A2": 211.9, "excess_volume_A3_per_A2": 0.14, "disturbed_atoms_per_nm2": 58.0, "thickness_of_their_layer_A": 8.3, "change_in_pairs_within_2.48_A_per_nm2": {"Si–Si": 10.9, "Si–Co": -17.9, "Co–Co": 0.5}, "shortest_distances_A": {"Si–Si": {"here": 2.3, "in_the_bulk": 2.66}, "Si–Co": {"here": 2.17, "in_the_bulk": 2.3}, "Co–Co": {"here": 2.44, "in_the_bulk": 3.76}}, "roomiest_hole's_distance_to_its_atoms_A": {"here": 2.35, "in_the_bulk": 2.3}}, "structure": {"repeat_in_the_plane_A": [[13.552, 0.0, 0.0], [3.1274, 15.637, 0.0]], "lower_crystal": {"fills_the_heights_below_A": -0.133, "vectors_A": [[1.0425, 5.2123, 0.0], [-12.5095, 5.2123, 0.0], [-3.6486, 0.7297, 0.5316]], "atoms_A": [["Co", 8.34, 7.819, 0.0], ["Si", 10.425, 8.757, -0.266], ["Si", 14.594, 10.633, -0.797]]}, "atoms_between_A": [["Co", 7.286, 2.578, -0.085], ["Co", 8.34, 7.818, 0.0], ["Co", 9.393, 13.059, 0.085], ["Si", 5.712, 4.222, 0.228], ["Si", 6.242, 6.888, 0.242], ["Si", 5.212, 1.647, 0.278], ["Si", 7.816, 14.715, 0.29], ["Si", 6.781, 9.505, 0.327], ["Si", 7.301, 12.123, 0.353], ["Co", 3.615, 3.285, 0.489], ["Co", 4.685, 8.568, 0.497], ["Co", 5.732, 13.792, 0.595], ["Si", 2.076, 4.958, 0.749], ["Si", 2.599, 7.643, 0.754], ["Si", 3.123, 10.253, 0.769], ["Si", 3.64, 12.834, 0.776], ["Si", 1.552, 2.337, 0.841], ["Si", 4.174, 15.456, 0.853], ["Co", 14.596, 9.302, 1.071], ["Co", 15.643, 14.501, 1.081], ["Co", 13.564, 4.025, 1.138], ["Si", 11.471, 3.087, 1.276], ["Si", 10.94, 0.516, 1.3], ["Si", 12.009, 5.703, 1.32], ["Si", 12.511, 8.36, 1.34], ["Si", 13.031, 10.968, 1.357], ["Si", 13.557, 13.572, 1.375], ["Co", 9.906, 4.76, 1.505], ["Co", 11.97, 15.212, 1.598], ["Co", 10.938, 10.049, 1.598], ["Si", 7.808, 3.846, 1.763], ["Si", 8.321, 6.408, 1.778], ["Si", 8.856, 9.12, 1.814], ["Si", 7.287, 1.249, 1.817], ["Si", 9.384, 11.72, 1.959], ["Si", 9.899, 14.264, 1.974], ["Co", 6.231, 5.5, 2.068], ["Co", 5.207, 0.296, 2.167], ["Co", 7.298, 10.772, 2.224], ["Si", 4.149, 4.586, 2.3], ["Si", 4.666, 7.187, 2.327], ["Si", 3.637, 1.955, 2.354], ["Si", 5.186, 9.826, 2.354], ["Si", 5.72, 12.437, 2.459], ["Si", 6.252, 14.986, 2.497], ["Co", 2.578, 6.253, 2.554], ["Co", 3.627, 11.497, 2.646], ["Co", 1.57, 1.021, 2.821], ["Si", 14.583, 7.926, 2.897], ["Si", 15.085, 10.527, 2.944], ["Si", 14.085, 5.293, 2.98], ["Si", 15.636, 13.165, 2.986], ["Si", 13.057, 0.041, 2.996], ["Si", 13.621, 2.727, 3.006], ["Co", 11.525, 1.75, 3.163], ["Co", 12.519, 6.972, 3.195], ["Co", 13.54, 12.206, 3.235], ["Si", 10.426, 6.061, 3.306], ["Si", 9.929, 3.404, 3.341], ["Si", 10.948, 8.639, 3.39], ["Si", 9.404, 0.838, 3.42], ["Si", 11.955, 13.86, 3.465], ["Si", 11.443, 11.269, 3.48], ["Co", 8.839, 7.709, 3.587], ["Co", 7.834, 2.53, 3.648], ["Si", 6.735, 6.784, 3.862], ["Si", 6.256, 4.18, 3.913], ["Co", 9.854, 12.923, 3.97], ["Si", 5.757, 1.587, 3.978], ["Si", 7.275, 9.356, 3.993], ["Si", 8.337, 14.669, 4.06], ["Si", 7.789, 11.922, 4.124], ["Co", 4.147, 3.252, 4.144], ["Co", 5.173, 8.455, 4.191], ["Si", 2.628, 4.902, 4.367], ["Si", 3.061, 7.503, 4.41], ["Co", 6.284, 13.622, 4.419], ["Si", 3.543, 10.111, 4.464], ["Si", 4.144, 12.696, 4.535], ["Si", 2.075, 2.254, 4.682], ["Si", 4.731, 15.322, 4.735], ["Co", 15.045, 9.129, 4.824], ["Si", 12.087, 3.001, 4.95], ["Co", 16.177, 14.363, 4.997], ["Si", 11.487, 0.411, 5.026], ["Si", 12.584, 5.681, 5.034], ["Si", 13.497, 10.812, 5.055], ["Si", 14.072, 13.412, 5.072], ["Co", 14.212, 4.029, 5.105], ["Si", 13.013, 8.173, 5.11], ["Co", 10.509, 4.702, 5.147], ["Co", 11.395, 9.842, 5.282], ["Si", 8.863, 6.278, 5.292], ["Co", 12.482, 15.117, 5.302], ["Si", 9.345, 8.895, 5.433], ["Si", 8.356, 3.78, 5.447], ["Si", 7.854, 1.197, 5.507], ["Si", 9.747, 11.467, 5.738], ["Si", 10.309, 14.306, 5.739], ["Co", 6.801, 5.519, 5.84], ["Si", 5.048, 6.999, 5.894], ["Si", 5.597, 9.707, 5.934], ["Co", 5.75, 0.398, 5.936], ["Si", 4.158, 2.033, 5.939], ["Si", 4.692, 4.45, 5.979], ["Si", 6.192, 12.165, 6.156], ["Co", 2.997, 6.078, 6.212], ["Si", 6.93, 14.768, 6.226], ["Co", 7.769, 10.317, 6.31], ["Co", 4.074, 11.311, 6.381], ["Si", 15.476, 10.309, 6.686], ["Si", 15.045, 7.768, 6.722], ["Si", 15.966, 12.901, 6.745], ["Co", 12.095, 1.736, 6.81], ["Si", 0.04, 0.006, 6.823], ["Co", 2.264, 0.782, 6.828], ["Si", 10.381, 3.276, 6.832], ["Si", 0.65, 2.536, 6.896], ["Co", 12.457, 4.268, 6.919], ["Si", 12.488, 13.727, 6.975], ["Si", 10.666, 5.977, 6.989], ["Si", 11.406, 8.498, 7.03], ["Co", 13.905, 11.98, 7.045], ["Si", 10.008, 0.761, 7.046], ["Si", 11.802, 11.176, 7.056], ["Co", 12.866, 6.794, 7.103], ["Co", 8.478, 7.538, 7.113], ["Co", 8.371, 2.437, 7.347], ["Si", 1.112, 5.192, 7.363], ["Si", 6.76, 3.959, 7.474], ["Si", 4.32, 0.804, 7.918], ["Si", 6.533, 8.806, 7.946], ["Co", 8.882, 14.681, 7.963], ["Co", 4.814, 3.055, 7.978], ["Si", 4.027, 9.718, 7.98], ["Si", 6.685, 6.366, 7.987], ["Si", 7.465, 12.936, 8.052], ["Co", 4.627, 7.459, 8.079], ["Si", 3.752, 5.241, 8.104], ["Si", 6.624, 1.393, 8.159], ["Co", 9.472, 11.788, 8.18], ["Si", 4.191, 12.38, 8.385], ["Si", 8.66, 9.652, 8.468], ["Si", 10.735, 13.649, 8.586], ["Co", 10.614, 4.439, 8.804], ["Si", 9.08, 6.114, 8.822], ["Co", 2.041, 8.874, 8.838], ["Co", 10.198, 8.07, 8.864], ["Si", 12.249, 2.751, 8.938], ["Si", 11.081, 10.096, 8.954], ["Co", 11.231, 0.608, 8.975], ["Si", 13.968, 10.647, 8.98], ["Si", 4.919, 15.121, 8.99], ["Si", 13.547, 14.124, 9.033], ["Si", 9.782, 2.28, 9.051], ["Si", 16.005, 14.744, 9.072], ["Si", 11.778, 6.414, 9.133], ["Si", 14.239, 6.942, 9.14], ["Co", 15.311, 12.621, 9.166], ["Si", 1.281, 3.01, 9.316], ["Co", 2.915, 1.394, 9.504], ["Co", 2.086, 5.125, 9.562], ["Co", 5.959, 13.19, 9.724], ["Si", 2.848, 10.779, 9.796], ["Si", 3.23, 7.087, 9.808], ["Si", 7.425, 15.022, 9.879], ["Si", 3.694, 3.481, 9.899], ["Si", 6.307, 3.698, 10.051], ["Si", 5.365, 11.018, 10.057], ["Co", 6.985, 9.489, 10.083], ["Si", 7.967, 11.558, 10.097], ["Si", 5.836, 7.464, 10.11], ["Co", 7.878, 2.01, 10.119], ["Si", 10.071, 15.498, 10.155], ["Co", 7.384, 5.76, 10.191], ["Si", 10.652, 11.959, 10.485], ["Si", 8.542, 7.855, 10.49], ["Si", 8.994, 4.153, 10.516], ["Co", 11.775, 13.954, 10.528], ["Si", 9.615, 0.378, 10.634], ["Co", 12.379, 10.364, 10.711], ["Si", 11.258, 8.281, 10.832], ["Si", 13.437, 12.377, 10.836], ["Si", 11.717, 4.549, 10.869], ["Si", 12.316, 0.759, 10.979], ["Co", 13.281, 2.838, 10.991], ["Si", 13.861, 8.678, 10.996], ["Co", 12.86, 6.62, 11.019], ["Co", 3.586, 14.707, 11.056], ["Si", 1.347, 1.191, 11.241], ["Si", 14.268, 4.876, 11.339], ["Si", 15.954, 12.71, 11.345], ["Si", 2.806, 8.938, 11.511], ["Si", 3.867, 1.506, 11.63], ["Si", 3.257, 5.259, 11.645], ["Si", 4.883, 12.944, 11.719], ["Co", 3.854, 10.918, 11.737], ["Co", 4.317, 7.281, 11.771], ["Co", 4.854, 3.594, 11.806], ["Co", 8.532, 15.436, 11.835], ["Si", 7.433, 13.413, 11.843], ["Si", 5.458, 9.287, 11.885], ["Si", 5.919, 5.63, 11.972], ["Si", 6.446, 1.9, 11.985], ["Co", 9.061, 11.81, 12.074], ["Si", 8.043, 9.735, 12.157], ["Si", 10.17, 13.843, 12.229], ["Si", 8.52, 6.027, 12.295], ["Si", 9.059, 2.292, 12.323], ["Co", 9.632, 8.086, 12.437], ["Si", 10.691, 10.167, 12.442], ["Co", 10.114, 4.36, 12.495], ["Si", 12.763, 14.238, 12.607], ["Co", 10.69, 0.663, 12.62], ["Si", 11.201, 6.407, 12.678], ["Si", 11.723, 2.712, 12.753], ["Si", 13.275, 10.555, 12.836], ["Si", 15.418, 14.66, 12.876], ["Co", 14.347, 12.612, 12.907], ["Co", 14.784, 8.832, 13.1], ["Si", 13.775, 6.776, 13.107], ["Si", 0.741, 3.034, 13.107], ["Si", 4.432, 14.989, 13.26], ["Si", 2.253, 10.879, 13.309], ["Co", 2.328, 1.387, 13.328], ["Co", 1.759, 5.086, 13.357], ["Si", 2.789, 7.146, 13.478], ["Si", 3.346, 3.437, 13.539], ["Co", 5.979, 13.305, 13.603], ["Si", 7.022, 15.36, 13.618], ["Si", 4.957, 11.235, 13.67], ["Si", 5.422, 7.527, 13.791], ["Si", 7.542, 11.638, 13.832], ["Si", 5.945, 3.82, 13.838], ["Co", 6.513, 9.569, 13.854], ["Si", 6.473, 0.103, 13.914], ["Co", 6.997, 5.868, 13.999], ["Co", 7.528, 2.15, 14.002], ["Si", 8.067, 7.908, 14.127], ["Si", 10.141, 12.046, 14.144], ["Si", 8.576, 4.207, 14.22], ["Co", 11.187, 14.099, 14.263], ["Si", 9.115, 0.508, 14.324], ["Si", 10.649, 8.308, 14.482], ["Co", 11.694, 10.378, 14.486], ["Si", 12.751, 12.428, 14.57], ["Si", 11.153, 4.584, 14.579], ["Si", 11.708, 0.897, 14.689], ["Co", 12.197, 6.63, 14.75], ["Si", 13.237, 8.689, 14.81], ["Co", 12.754, 2.937, 14.816], ["Co", 16.4, 14.873, 14.918], ["Si", 15.355, 12.813, 14.964], ["Si", 13.775, 4.984, 15.049], ["Si", 0.775, 1.275, 15.065], ["Si", 2.296, 9.062, 15.177], ["Si", 4.38, 13.191, 15.257], ["Co", 3.333, 11.127, 15.289], ["Si", 2.819, 5.348, 15.383], ["Si", 3.361, 1.636, 15.405], ["Co", 3.854, 7.394, 15.481], ["Si", 4.9, 9.438, 15.512], ["Co", 4.402, 3.688, 15.558]], "upper_crystal": {"fills_the_heights_above_A": 15.602, "vectors_A": [[13.552, 0.0, 0.0], [3.1274, 15.637, 0.0], [0.5212, -3.7181, 0.1772]], "atoms_A": [["Co", 4.402, 3.688, 15.558], ["Si", 5.444, 5.738, 15.646], ["Si", 7.529, 9.839, 15.824]]}}, "notes_on_the_results": {"doubts": ["In r²SCAN another form, within 0.02 J/m² of this one, resists 14% less.", "In r²SCAN, PBEsol and LAK: a crystal's potential in the slab strays from its bulk's by over 0.15 eV somewhere, so the slab may be too short."]}, "run_times": ["r²SCAN relaxation of the bulk, in our DFT code (3 atoms): 9 s on 16 vCPUs (AMD EPYC).", "search for the boundary's low forms, on the learned potentials PET-MAD-XS and PET-MAD, 5 runs: 12,476 to 16,105 s each on 32 vCPUs (AMD EPYC, Intel Xeon).", "anneals by molecular dynamics, and relaxations with a learned potential, and not DFT, 3 runs (501 to 543 atoms): 629 to 844 s each on one shared H100.", "r²SCAN relaxation of a form of the boundary, in our DFT code, 31 runs (501 to 543 atoms): 23 to 127 s each on one H100.", "r²SCAN single points of the grains' perfect crystals, in our DFT code, 2 runs (3 atoms): 11 to 12 s each on one H100.", "r²SCAN single point of the bicrystal, in our DFT code, 2 runs (522 to 543 atoms): 132 to 143 s each on one H100.", "PBEsol relaxation of the bulk, in our DFT code (3 atoms): 7 s on 16 vCPUs (AMD EPYC).", "PBEsol single point of the bicrystal, in our DFT code (522 atoms): 45 s on one H100.", "PBEsol single points of the grains' perfect crystals, in our DFT code (3 atoms): 11 s on one H100.", "RPBE relaxation of the bulk, in our DFT code (3 atoms): 10 s on 16 vCPUs (AMD EPYC).", "RPBE single point of the bicrystal, in our DFT code (522 atoms): 48 s on one H100.", "RPBE single points of the grains' perfect crystals, in our DFT code (3 atoms): 11 s on one H100.", "r²SCAN transmission in our DFT code, 2 runs (769 to 779 atoms): 1,225 to 1,255 s each on one H100.", "PBEsol transmission in our DFT code (769 atoms): 816 s on one H100.", "LAK transmission in our DFT code (769 atoms): 2,068 s on one H100."]}